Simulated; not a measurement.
{"formula": "SrNi2AsN", "space_group": "Cmcm", "property": "altermagnetism and spin splitting", "method": {"name": "r²SCAN", "program": "dft", "known_error": "Its classing of a given order agreed with a second analysis for all 137 antiferromagnets in our tests, so it is as sure as the calculated order and structure."}, "notes": ["The remaining notes are on the crystal's structure and ground state.", "r²SCAN can give a metal moments that are too large, or that the real one lacks, and can choose the wrong order."], "caution": "The crystal's structure or ground state is in some doubt; see the notes after the results.", "values": {"is_altermagnet": false, "largest_spin_moment_within_a_sphere_μB": 0.58, "best_other_order_less_best_altermagnet_meV_per_magnetic_atom": -15}, "structure": {"cell": {"a": 3.873, "b": 11.157, "c": 6.847}, "sites": [["Sr", "4c", 0, 0.4558, 0.25], ["Ni", "8f", 0, 0.1592, 0.0565], ["As", "4c", 0, 0.7304, 0.25], ["N", "4a", 0, 0, 0]], "relaxed_in": "r²SCAN", "starting_structure": "a calculated one from the Alexandria database"}, "ground_state": {"method": "r²SCAN", "program": "dft", "energy_above_hull_meV_per_atom": 71, "magnetic_order": "antiferromagnetic"}, "notes_on_the_results": {"notes": ["In the calculated order, spins are parallel out to 2.65 Å, and opposed in half of the Ni–Ni pairs at 2.91 Å and in none at 3.64 Å. The real crystal's pattern can be another.", "It isn't an altermagnet, since a translation takes one spin's atoms to the other's, which makes the two spins' bands the same at every k-point. Of the orders that were searched, the best altermagnet lies 15 meV per Ni higher. That compares the best order of each sort on the structure and k-points of the search's rougher runs, and so leaves out what each gains by relaxing.", "The remaining notes are on the crystal's structure and ground state.", "In its magnetic order, a distortion shifts atoms by up to 0.01 Å, which is averaged out in the structure that is given."]}}